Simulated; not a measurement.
{"series": "a molecule that passivates one dangling bond and frees an H atom (at H102, a dangling bond on Ge, backed by two Ge and one O) in a stack of Al₂O₃ on Ge(001), by the molecule", "what_changes": "the molecule", "about": "These values are gathered from the members' own records, and the series may have further members that aren't given here. A pair of members is compared in the methods that have both. The methods disagree on it if two put it in opposite orders, each by more than any stated margin, and it's otherwise too close to tell if one is within that margin. Signs are counted likewise. A percentage is null where the mean size is within the margin. Agreement between methods doesn't show that they're right.", "quantities": [{"quantity": "the barrier from the start, in eV", "methods_and_checks": ["Plane-wave PAW DFT, with waves that fade out about a cutoff of 510 eV and end at 561, the one k-point (¼, ¼, ¼) and 0.01 eV of Gaussian smearing. A learned potential proposed each route, and r²SCAN and HSE06 each relaxed its ends and its elastic band, unless a member's note says otherwise. The other hybrids are single points on HSE06's path, and the other functionals on r²SCAN's. Each member has its own lowest route, so the partner atoms can differ, as well as what the series changes. A route has a start and an end. Each is this route's own local minimum, with the reactants or the products side by side, and their lowest form can lie well under it. A site alone was relaxed once from the clean stack's structure, with no search for lower forms. Against 10 measured activation energies of H₂'s reaction with dangling bonds and of the H's loss, with zero-point terms, HSE06 was 0.35 eV off on average (16% of their size). That missed our marks, but beat predicting no change between like cases. The others' mean misses were: HISS 0.36 eV (17%), r²SCAN 0.39 eV (18%). At the Si and Ge of a channel, its barriers counted from H₂ in the gas were on average 0.33 eV too low (21%), and its energies to free an H atom 0.48 eV too high (18%). Some of the measured barriers count from H₂ dissolved in the oxide, which could move that first error by 0.1 eV (6%) either way. Those are all in Si, SiGe, SiC or SiO₂, and no other material's, passivant's or step's energy was checked. "], "members": [{"member": "HCl", "note": "In HSE06 and r²SCAN the H that is given off ends bonded to Ge86, and not as a free atom.", "HSE06": 0.23, "HISS": 0.3, "LC-ωPBE": 0.33, "r²SCAN": 0.24, "r²SCAN+rVV10": 0.25, "RPBE": 0.18}, {"member": "HF", "note": "In HSE06 and r²SCAN the H that is given off ends bonded to Ge91, and not as a free atom. In r²SCAN another route's end, with the products placed otherwise, lies 0.14 eV under this one's, so the barrier from there is that much higher. In RPBE throughout the step a carrier stays in the stack's own bands, or on atoms further from the site, so the reacting atoms have another charge than the cell's, and the energies have no correction.", "RPBE": 0.97}, {"member": "H₂", "note": "In HSE06 and r²SCAN the H that is given off ends bonded to Ge86, and not as a free atom.", "HSE06": 0.69, "HISS": 0.83, "LC-ωPBE": 1.07, "r²SCAN": 0.64, "r²SCAN+rVV10": 0.65, "RPBE": 0.63}], "agreement": {"margin": 0.05, "all methods": {"on_each_member's_sign": {"agree": 2, "disagree": 0}, "on_each_pair's_order": {"agree": 1, "disagree": 0}}, "HSE06 against RPBE": {"on_each_member's_sign": {"agree": 2, "disagree": 0}, "on_each_pair's_order": {"agree": 1, "disagree": 0}, "mean_difference": 0.055, "mean_absolute_difference_as_percent_of_the_mean_size": 13.6, "mean_absolute_difference_in_changes_between_members_as_percent_of_their_mean_size": 2.2}, "HISS against RPBE": {"on_each_member's_sign": {"agree": 2, "disagree": 0}, "on_each_pair's_order": {"agree": 1, "disagree": 0}, "mean_difference": 0.16, "mean_absolute_difference_as_percent_of_the_mean_size": 39.5, "mean_absolute_difference_in_changes_between_members_as_percent_of_their_mean_size": 17.8}, "LC-ωPBE against RPBE": {"on_each_member's_sign": {"agree": 2, "disagree": 0}, "on_each_pair's_order": {"agree": 1, "disagree": 0}, "mean_difference": 0.295, "mean_absolute_difference_as_percent_of_the_mean_size": 72.8, "mean_absolute_difference_in_changes_between_members_as_percent_of_their_mean_size": 64.4}, "r²SCAN against RPBE": {"on_each_member's_sign": {"agree": 2, "disagree": 0}, "on_each_pair's_order": {"agree": 1, "disagree": 0}, "mean_difference": 0.035, "mean_absolute_difference_as_percent_of_the_mean_size": 8.6, "mean_absolute_difference_in_changes_between_members_as_percent_of_their_mean_size": 11.1}, "r²SCAN+rVV10 against RPBE": {"on_each_member's_sign": {"agree": 2, "disagree": 0}, "on_each_pair's_order": {"agree": 1, "disagree": 0}, "mean_difference": 0.045, "mean_absolute_difference_as_percent_of_the_mean_size": 11.1, "mean_absolute_difference_in_changes_between_members_as_percent_of_their_mean_size": 11.1}}}, {"quantity": "the reverse barrier, in eV", "methods_and_checks": ["Plane-wave PAW DFT, with waves that fade out about a cutoff of 510 eV and end at 561, the one k-point (¼, ¼, ¼) and 0.01 eV of Gaussian smearing. A learned potential proposed each route, and r²SCAN and HSE06 each relaxed its ends and its elastic band, unless a member's note says otherwise. The other hybrids are single points on HSE06's path, and the other functionals on r²SCAN's. Each member has its own lowest route, so the partner atoms can differ, as well as what the series changes. A route has a start and an end. Each is this route's own local minimum, with the reactants or the products side by side, and their lowest form can lie well under it. A site alone was relaxed once from the clean stack's structure, with no search for lower forms. Against 10 measured activation energies of H₂'s reaction with dangling bonds and of the H's loss, with zero-point terms, HSE06 was 0.35 eV off on average (16% of their size). That missed our marks, but beat predicting no change between like cases. The others' mean misses were: HISS 0.36 eV (17%), r²SCAN 0.39 eV (18%). At the Si and Ge of a channel, its barriers counted from H₂ in the gas were on average 0.33 eV too low (21%), and its energies to free an H atom 0.48 eV too high (18%). Some of the measured barriers count from H₂ dissolved in the oxide, which could move that first error by 0.1 eV (6%) either way. Those are all in Si, SiGe, SiC or SiO₂, and no other material's, passivant's or step's energy was checked. "], "members": [{"member": "HCl", "note": "In HSE06 and r²SCAN the H that is given off ends bonded to Ge86, and not as a free atom.", "HSE06": 1.19, "HISS": 1.35, "LC-ωPBE": 1.23}, {"member": "HF", "note": "In HSE06 and r²SCAN the H that is given off ends bonded to Ge91, and not as a free atom. In r²SCAN another route's end, with the products placed otherwise, lies 0.14 eV under this one's, so the barrier from there is that much higher. In RPBE throughout the step a carrier stays in the stack's own bands, or on atoms further from the site, so the reacting atoms have another charge than the cell's, and the energies have no correction.", "HSE06": 1.09, "HISS": 1.19, "LC-ωPBE": 1.24, "RPBE": 1.01}], "agreement": {"margin": 0.05, "all methods": {"on_each_member's_sign": {"agree": 2, "disagree": 0}, "on_each_pair's_order": {"agree": 0, "disagree": 0, "too_close_to_tell": 1}}, "HISS against HSE06": {"on_each_member's_sign": {"agree": 2, "disagree": 0}, "on_each_pair's_order": {"agree": 1, "disagree": 0}, "mean_difference": 0.13, "mean_absolute_difference_as_percent_of_the_mean_size": 11.4, "mean_absolute_difference_in_changes_between_members_as_percent_of_their_mean_size": 60.0}, "LC-ωPBE against HSE06": {"on_each_member's_sign": {"agree": 2, "disagree": 0}, "on_each_pair's_order": {"agree": 0, "disagree": 0, "too_close_to_tell": 1}, "mean_difference": 0.095, "mean_absolute_difference_as_percent_of_the_mean_size": 8.3, "mean_absolute_difference_in_changes_between_members_as_percent_of_their_mean_size": 110.0}}}, {"quantity": "the reaction energy, in eV", "methods_and_checks": ["Plane-wave PAW DFT, with waves that fade out about a cutoff of 510 eV and end at 561, the one k-point (¼, ¼, ¼) and 0.01 eV of Gaussian smearing. A learned potential proposed each route, and r²SCAN and HSE06 each relaxed its ends and its elastic band, unless a member's note says otherwise. The other hybrids are single points on HSE06's path, and the other functionals on r²SCAN's. Each member has its own lowest route, so the partner atoms can differ, as well as what the series changes. A route has a start and an end. Each is this route's own local minimum, with the reactants or the products side by side, and their lowest form can lie well under it. A site alone was relaxed once from the clean stack's structure, with no search for lower forms. Against 10 measured activation energies of H₂'s reaction with dangling bonds and of the H's loss, with zero-point terms, HSE06 was 0.35 eV off on average (16% of their size). That missed our marks, but beat predicting no change between like cases. The others' mean misses were: HISS 0.36 eV (17%), r²SCAN 0.39 eV (18%). At the Si and Ge of a channel, its barriers counted from H₂ in the gas were on average 0.33 eV too low (21%), and its energies to free an H atom 0.48 eV too high (18%). Some of the measured barriers count from H₂ dissolved in the oxide, which could move that first error by 0.1 eV (6%) either way. Those are all in Si, SiGe, SiC or SiO₂, and no other material's, passivant's or step's energy was checked. "], "members": [{"member": "HCl", "note": "In HSE06 and r²SCAN the H that is given off ends bonded to Ge86, and not as a free atom.", "HSE06": -0.96, "HISS": -1.04, "LC-ωPBE": -0.9}, {"member": "HF", "note": "In HSE06 and r²SCAN the H that is given off ends bonded to Ge91, and not as a free atom. In r²SCAN another route's end, with the products placed otherwise, lies 0.14 eV under this one's, so the barrier from there is that much higher. In RPBE throughout the step a carrier stays in the stack's own bands, or on atoms further from the site, so the reacting atoms have another charge than the cell's, and the energies have no correction.", "RPBE": -0.05}]}, {"quantity": "the top's height over the separated reactants, with the site neutral, any molecule in the gas and any carrier at the band edge of Ge, in eV", "methods_and_checks": ["Plane-wave PAW DFT, with waves that fade out about a cutoff of 510 eV and end at 561, the one k-point (¼, ¼, ¼) and 0.01 eV of Gaussian smearing. A learned potential proposed each route, and r²SCAN and HSE06 each relaxed its ends and its elastic band, unless a member's note says otherwise. The other hybrids are single points on HSE06's path, and the other functionals on r²SCAN's. Each member has its own lowest route, so the partner atoms can differ, as well as what the series changes. A route has a start and an end. Each is this route's own local minimum, with the reactants or the products side by side, and their lowest form can lie well under it. A site alone was relaxed once from the clean stack's structure, with no search for lower forms. Against 10 measured activation energies of H₂'s reaction with dangling bonds and of the H's loss, with zero-point terms, HSE06 was 0.35 eV off on average (16% of their size). That missed our marks, but beat predicting no change between like cases. The others' mean misses were: HISS 0.36 eV (17%), r²SCAN 0.39 eV (18%). At the Si and Ge of a channel, its barriers counted from H₂ in the gas were on average 0.33 eV too low (21%), and its energies to free an H atom 0.48 eV too high (18%). Some of the measured barriers count from H₂ dissolved in the oxide, which could move that first error by 0.1 eV (6%) either way. Those are all in Si, SiGe, SiC or SiO₂, and no other material's, passivant's or step's energy was checked. "], "members": [{"member": "HCl", "note": "In HSE06 and r²SCAN the H that is given off ends bonded to Ge86, and not as a free atom.", "HSE06": 0.95, "HISS": 0.95, "LC-ωPBE": 0.93, "r²SCAN": 0.68, "r²SCAN+rVV10": 0.35, "RPBE": 1.45}, {"member": "HF", "note": "In HSE06 and r²SCAN the H that is given off ends bonded to Ge91, and not as a free atom. In r²SCAN another route's end, with the products placed otherwise, lies 0.14 eV under this one's, so the barrier from there is that much higher. In RPBE throughout the step a carrier stays in the stack's own bands, or on atoms further from the site, so the reacting atoms have another charge than the cell's, and the energies have no correction.", "HSE06": 0.68, "HISS": 0.72, "LC-ωPBE": 0.7, "r²SCAN": 0.35, "r²SCAN+rVV10": 0.19}, {"member": "H₂", "note": "In HSE06 and r²SCAN the H that is given off ends bonded to Ge86, and not as a free atom.", "HSE06": 0.82, "HISS": 0.92, "LC-ωPBE": 1.16, "r²SCAN": 0.67, "r²SCAN+rVV10": 0.57, "RPBE": 0.98}], "agreement": {"margin": 0.05, "all methods": {"on_each_member's_sign": {"agree": 3, "disagree": 0}, "on_each_pair's_order": {"agree": 2, "disagree": 1}}, "HISS against HSE06": {"on_each_member's_sign": {"agree": 3, "disagree": 0}, "on_each_pair's_order": {"agree": 2, "disagree": 0, "too_close_to_tell": 1}, "mean_difference": 0.0467, "mean_absolute_difference_as_percent_of_the_mean_size": 5.7, "mean_absolute_difference_in_changes_between_members_as_percent_of_their_mean_size": 37.0}, "LC-ωPBE against HSE06": {"on_each_member's_sign": {"agree": 3, "disagree": 0}, "on_each_pair's_order": {"agree": 2, "disagree": 1}, "mean_difference": 0.113, "mean_absolute_difference_as_percent_of_the_mean_size": 15.5, "mean_absolute_difference_in_changes_between_members_as_percent_of_their_mean_size": 133.3}, "r²SCAN against HSE06": {"on_each_member's_sign": {"agree": 3, "disagree": 0}, "on_each_pair's_order": {"agree": 2, "disagree": 0, "too_close_to_tell": 1}, "mean_difference": -0.25, "mean_absolute_difference_as_percent_of_the_mean_size": 30.6, "mean_absolute_difference_in_changes_between_members_as_percent_of_their_mean_size": 66.7}, "r²SCAN+rVV10 against HSE06": {"on_each_member's_sign": {"agree": 3, "disagree": 0}, "on_each_pair's_order": {"agree": 2, "disagree": 1}, "mean_difference": -0.447, "mean_absolute_difference_as_percent_of_the_mean_size": 54.7, "mean_absolute_difference_in_changes_between_members_as_percent_of_their_mean_size": 129.6}, "RPBE against HSE06": {"on_each_member's_sign": {"agree": 2, "disagree": 0}, "on_each_pair's_order": {"agree": 1, "disagree": 0}, "mean_difference": 0.33, "mean_absolute_difference_as_percent_of_the_mean_size": 37.3, "mean_absolute_difference_in_changes_between_members_as_percent_of_their_mean_size": 261.5}}}, {"quantity": "the reaction energy between the separated reactants and products, in eV", "methods_and_checks": ["Plane-wave PAW DFT, with waves that fade out about a cutoff of 510 eV and end at 561, the one k-point (¼, ¼, ¼) and 0.01 eV of Gaussian smearing. A learned potential proposed each route, and r²SCAN and HSE06 each relaxed its ends and its elastic band, unless a member's note says otherwise. The other hybrids are single points on HSE06's path, and the other functionals on r²SCAN's. Each member has its own lowest route, so the partner atoms can differ, as well as what the series changes. A route has a start and an end. Each is this route's own local minimum, with the reactants or the products side by side, and their lowest form can lie well under it. A site alone was relaxed once from the clean stack's structure, with no search for lower forms. Against 10 measured activation energies of H₂'s reaction with dangling bonds and of the H's loss, with zero-point terms, HSE06 was 0.35 eV off on average (16% of their size). That missed our marks, but beat predicting no change between like cases. The others' mean misses were: HISS 0.36 eV (17%), r²SCAN 0.39 eV (18%). At the Si and Ge of a channel, its barriers counted from H₂ in the gas were on average 0.33 eV too low (21%), and its energies to free an H atom 0.48 eV too high (18%). Some of the measured barriers count from H₂ dissolved in the oxide, which could move that first error by 0.1 eV (6%) either way. Those are all in Si, SiGe, SiC or SiO₂, and no other material's, passivant's or step's energy was checked. "], "members": [{"member": "HCl", "note": "In HSE06 and r²SCAN the H that is given off ends bonded to Ge86, and not as a free atom.", "HSE06": 1.34, "HISS": 1.24, "LC-ωPBE": 1.16, "r²SCAN": 1.22, "r²SCAN+rVV10": 0.96, "RPBE": 1.87}, {"member": "HF", "note": "In HSE06 and r²SCAN the H that is given off ends bonded to Ge91, and not as a free atom. In r²SCAN another route's end, with the products placed otherwise, lies 0.14 eV under this one's, so the barrier from there is that much higher. In RPBE throughout the step a carrier stays in the stack's own bands, or on atoms further from the site, so the reacting atoms have another charge than the cell's, and the energies have no correction.", "HSE06": 1.01, "HISS": 0.85, "LC-ωPBE": 0.73, "r²SCAN": 0.9, "r²SCAN+rVV10": 0.81, "RPBE": 1.46}, {"member": "H₂", "note": "In HSE06 and r²SCAN the H that is given off ends bonded to Ge86, and not as a free atom.", "HSE06": 1.43, "HISS": 1.32, "LC-ωPBE": 1.21, "r²SCAN": 1.55, "r²SCAN+rVV10": 1.51, "RPBE": 1.76}], "agreement": {"margin": 0.05, "all methods": {"on_each_member's_sign": {"agree": 3, "disagree": 0}, "on_each_pair's_order": {"agree": 2, "disagree": 1}}, "HISS against HSE06": {"on_each_member's_sign": {"agree": 3, "disagree": 0}, "on_each_pair's_order": {"agree": 3, "disagree": 0}, "mean_difference": -0.123, "mean_absolute_difference_as_percent_of_the_mean_size": 9.8, "mean_absolute_difference_in_changes_between_members_as_percent_of_their_mean_size": 14.3}, "LC-ωPBE against HSE06": {"on_each_member's_sign": {"agree": 3, "disagree": 0}, "on_each_pair's_order": {"agree": 2, "disagree": 0, "too_close_to_tell": 1}, "mean_difference": -0.227, "mean_absolute_difference_as_percent_of_the_mean_size": 18.0, "mean_absolute_difference_in_changes_between_members_as_percent_of_their_mean_size": 23.8}, "r²SCAN against HSE06": {"on_each_member's_sign": {"agree": 3, "disagree": 0}, "on_each_pair's_order": {"agree": 3, "disagree": 0}, "mean_difference": -0.0367, "mean_absolute_difference_as_percent_of_the_mean_size": 9.3, "mean_absolute_difference_in_changes_between_members_as_percent_of_their_mean_size": 57.1}, "r²SCAN+rVV10 against HSE06": {"on_each_member's_sign": {"agree": 3, "disagree": 0}, "on_each_pair's_order": {"agree": 3, "disagree": 0}, "mean_difference": -0.167, "mean_absolute_difference_as_percent_of_the_mean_size": 17.5, "mean_absolute_difference_in_changes_between_members_as_percent_of_their_mean_size": 109.5}, "RPBE against HSE06": {"on_each_member's_sign": {"agree": 3, "disagree": 0}, "on_each_pair's_order": {"agree": 2, "disagree": 1}, "mean_difference": 0.437, "mean_absolute_difference_as_percent_of_the_mean_size": 34.7, "mean_absolute_difference_in_changes_between_members_as_percent_of_their_mean_size": 47.6}}}]}